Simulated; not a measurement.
{"formula": "LaNiRhB2C", "space_group": "I-4m2", "property": "optical response and colour of a metal", "method": {"name": "r²SCAN", "program": "dft", "known_error": "In our tests on 21 metals, its reflectance near 633 nm missed the measured one by 4 percentage points in the median, but by 19 to 28 in copper, TiN and AuAl₂, and in an earlier test by 38 in VN."}, "notes": ["The spectrum is that of independent particles, without local fields or spin–orbit coupling. The free electrons' damping isn't calculated, but taken as 0.1 eV. The transitions between bands are smeared by 0.1 eV, and their lifetimes, which would smooth peaks and dips, are left out.", "A reflectance is a flat surface's at normal incidence, and the colour is that of its mirror reflection in daylight. They and ε are means over polarisations. The film is free-standing and has that mean ε, and the sunlight is AM1.5G. The sphere is far smaller than the wavelength, and a value for a range is a mean over photon energy. The dip is the lowest clear local minimum from 390 to 750 nm, and its place is only rough.", "r²SCAN misplaces the f levels of La, so the transitions from or to them are unreliable.", "The lowest plasmon is taken as the first energy at which ε₁ rises through zero with an ε₂ under 2, or under 5 if that zero is sharp. The strongest peak of energy loss can lie far higher. Over 8 eV ε₁ often grazes zero, so the plasmon can be many eV wide, and another zero could have counted. Its energy hasn't been tested against measurement."], "values": {"unscreened_plasma_energy_of_free_electrons_eV": 3.91, "least_unscreened_plasma_energy_over_polarisations_eV": 3.71, "polarisation_of_plasmon_and_onset": "along c", "lowest_plasmon_eV": 11.35, "interband_onset_eV": null, "reflectance_percent": {"450 nm": 52, "550 nm": 49, "633 nm": 48, "650 nm": 49}, "permittivity_at_633_nm": {"ε1": 4.0, "ε2": 19}, "dip_in_reflectance": {"wavelength_nm": 620, "reflectance_percent": 48}, "interband_ε2": {"0.5 eV": 11, "0.75 eV": 17, "1 eV": 24, "1.25 eV": 25, "1.5 eV": 25, "2 eV": 18, "3 eV": 10, "5 eV": 6.3}, "colour_CIELAB": {"L*": 76, "a*": 0, "b*": -2, "C*": 2}, "sunlight_absorbed_by_an_opaque_piece_percent": 48, "daylight_through_a_10_nm_film_percent": 23, "width_of_hyperbolic_range_eV": 0.0, "absorption_of_a_small_sphere_in_water_um2_per_um3": {"400 to 700 nm": 16, "700 to 1350 nm": 5.1}, "mean_interband_ε2_from_800_to_2500_nm": 21}, "structure": {"cell": {"a": 3.801, "c": 10.21}, "sites": [["La", "2a", 0, 0, 0], ["Ni", "2c", 0, 0.5, 0.25], ["Rh", "2d", 0, 0.5, 0.75], ["B", "4e", 0, 0, 0.3531], ["C", "2b", 0, 0, 0.5]], "relaxed_in": "r²SCAN", "starting_structure": "a calculated one from the Open Quantum Materials Database"}, "ground_state": {"method": "r²SCAN", "program": "dft", "energy_above_hull_meV_per_atom": 0, "magnetic_order": "none"}, "notes_on_the_results": {"notes": ["The free electrons' plasma energy is 3.91 eV (3.7 across c and 4.3 along c). The plasmon is given for light polarised along c, where the crystal conducts best. That polarisation's ε₁ first rises through zero at 0.70 eV, but with an ε₂ of 20 that is too damped to count as a plasmon. The lowest zero that is sharp, or has little loss, is the plasmon at 11.35 eV.", "Up to 8 eV, the mean ε₂ of the transitions between bands has a local peak of 26 at 1.2 eV. For light polarised along c, the ε₂ of the transitions between bands is already over 1 at 0.3 eV, the lowest energy that is looked at, so no onset is given. A clear window, in which it stays under 1 just above the plasmon, is looked for only where the plasmon lies under 5 eV.", "At 633 nm, by axis, ε is 2.0 + 14i across c and 7.8 + 28i along c. Depending on the polarisation, it reflects 45% across c and 56% along c, a contrast of 11 points.", "The absorption of a small sphere of it in water has no strong, clear peak between 0.5 and 5 eV, but rises to 52 μm² per μm³ by 5 eV. The sphere's plasmon needs ε₁ near −3.5 and a small ε₂.", "From 2.86 eV to 5.10 eV, ε₁ is negative for one polarisation and positive for another, and that is the widest of several such stretches. But to count as hyperbolic it has to be larger in size than ε₂ in both, and no such range is 0.05 eV wide. Within that stretch it comes nearest at 4.25 eV, where ε is 2.9 + 6.6i across c and −2.4 + 5.5i along c."]}, "run_times": {"this_property": ["r²SCAN single point with independent-particle optics (6 atoms, 864 k-points, 47 empty bands, k·p interpolation between the k-points): 7.0 min on 4 vCPUs (AMD EPYC)."]}}